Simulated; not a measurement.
{"formula": "Hf3V8Al", "space_group": "R3m", "property": "orbital make-up of the electronic states", "method": {"name": "r²SCAN, with Löwdin's projections of the states", "program": "our DFT code", "known_error": "In our tests on 61 crystals, our DFT code and VASP agreed within 0.05 eV on a centre and 1 point on a share nine times in ten, but another choice of orbitals often changes a share by 10 to 60% of itself, and typically moves a centre by 0.1 eV, or by 0.3 for an early metal's d and 0.7 for a metal's p."}, "notes": ["Our DFT code projects the states on free atoms' orbitals, made orthogonal by Löwdin's method, and our own script averages over energy, so counts and shares are approximate.", "A shell's centre is the mean energy of the middle 80% of its filled states, over all its element's atoms, and its marks are the means around their 10% and 90% points. Its count includes its share of the bonds, so a formally empty shell has one too.", "Energies are from the Fermi level, and states are counted down to −17 eV. A shell may have gaps between its marks, so its centre is a mean and needn't be a level. Weight in a distant band can pull a mark far out, and the centre too.", "Densities of states are of both spins, and are converged to about 5%, except beside narrow peaks and in dips. Those at the Fermi level are averaged over about 0.1 eV, so beside a steep edge they take in its tail.", "The rest of the states lies in shells that aren't named, such as most elements' outer s, or in no orbital, as between the atoms. Most metals' empty p shells aren't projected on, so their neighbours' counts and shares take in part of that weight.", "These states are calculated without spin–orbit coupling, which would split Hf 5d.", "The remaining notes are on the crystal's structure and ground state.", "r²SCAN can give a metal moments that are too large, or that the real one lacks, and can choose the wrong order."], "caution": "The crystal's structure or ground state is in some doubt; see the notes after the results.", "values": {"filled_shells": {"Hf 5d": {"electrons_per_atom": 3.1, "centre_eV": -1.44, "lower_mark_eV": -3.3, "upper_mark_eV": -0.2}, "V 3d": {"electrons_per_atom": 4.0, "centre_eV": -1.25, "lower_mark_eV": -2.8, "upper_mark_eV": -0.3}, "Al 3p": {"electrons_per_atom": 2.7, "centre_eV": -2.61, "lower_mark_eV": -4.6, "upper_mark_eV": -0.7}}, "states_at_the_fermi_level_per_eV_per_atom": 1.06, "mean_states_per_eV_per_atom_in_ranges_from_the_fermi_level": {"−1.5 to 0 eV": 1.59, "−0.3 to 0 eV": 1.35, "0 to 0.3 eV": 0.97, "0 to 1.5 eV": 0.75}, "shares_at_the_fermi_level_percent": {"V 3d": 63, "Hf 5d": 23, "Al 3p": 1, "the rest": 12}, "states_at_the_fermi_level_per_eV_per_atom_of_its_element": {"Hf 5d": 0.97, "V 3d": 1.01, "Al 3p": 0.19}}, "structure": {"cell": {"a": 5.163, "c": 25.293}, "sites": [["Hf", "3a", 0, 0, 0], ["Hf", "3a", 0, 0, 0.1244], ["Hf", "3a", 0, 0, 0.5004], ["V", "3a", 0, 0, 0.3136], ["V", "3a", 0, 0, 0.8108], ["V", "9b", 0.1638, 0.8362, 0.3952], ["V", "9b", 0.1652, 0.8348, 0.8957], ["Al", "3a", 0, 0, 0.6252]], "relaxed_in": "r²SCAN", "starting_structure": "a calculated one from the Alexandria database"}, "ground_state": {"method": "r²SCAN", "program": "our DFT code", "energy_above_hull_meV_per_atom": 88, "magnetic_order": "ferrimagnetic", "kind_of_order_is_decided_in_this_method": false}, "notes_on_the_results": {"notes": ["Within 1.5 eV of the Fermi level the density of states, per eV and atom and averaged over about 0.1 eV, is highest (2.14) at −0.80 eV. It stays above half of that from −1.33 to −0.03 eV. Within 1.5 eV of the Fermi level it is lowest (0.43) at +0.80 eV.", "The remaining notes are on the crystal's structure and ground state.", "The magnetic order is undecided, since the lowest states are too close to rank with confidence.", "In its magnetic order, a distortion shifts atoms by up to 0.04 Å, which is averaged out in the structure that is given."]}, "run_times": {"this_property": ["Our DFT code, r²SCAN single point with density of states (12 atoms, 9×9×9 k-mesh, 16×16×16 k-mesh for the density of states, spin-polarised): 17 min on 16 vCPUs (Intel Xeon)."]}}